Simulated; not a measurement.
{"formula": "C2H6BiN9OS", "space_group": "P-1", "property": "Seebeck coefficient against doping and temperature", "of": {"carriers": "electrons"}, "method": {"name": "Boltzmann equation at a constant relaxation time, on r²SCAN's bands with spin–orbit coupling and without rVV10", "program": "The DFT code and BoltzTraP2 26.3.1", "known_error": "In our only tests with gaps over 1 eV in r²SCAN, on three oxides and TiCoSb, whose gaps reach 2.2 eV, it fell short of all 14 measured coefficients, typically by a third. Our checks add no k-points between the lines that a note describes, so a value can occasionally be off by several times what they show, above all where many bands cross near an edge, as in a supercell."}, "notes": ["Each mass is that of one parabolic band with as many electrons and the same conductivity or Seebeck coefficient.", "While one sign of carrier conducts, the coefficient depends on how the relaxation time changes with energy, and not on its length. The second set of values has scattering in proportion to the density of states, which in doped crystals missed measurements by more, nearly always falling short, and sometimes had the wrong sign.", "The highest power factor is sought among the dopings of 10¹⁷ to 10²¹ per cm³ that give the coefficient the carriers' own sign, and leave the Fermi level within 0.5 eV of the gap.", "Doping only moves the Fermi level in the static crystal's bands, which is crude at 10²¹ per cm³. Phonon drag and polarons are left out, and whether the crystal can be so doped or so heated isn't calculated.", "The remaining notes are on the crystal's structure and ground state.", "r²SCAN makes azides too stable beside N₂. So an azide can seem stable though the real one would release energy by giving off N₂.", "Without spin–orbit coupling, the gap in r²SCAN+rVV10 of a compound of Pb, Bi or Po can be far wider than the real one, as it is in PbTe and Bi₂Te₃.", "With spin–orbit coupling a gap in r²SCAN+rVV10 is usually too narrow, so it needn't be nearer the real one than the gap without."], "caution": "Some of these results are doubtful; see the notes after them.", "values": {"net_doping_per_cm3": [1e+18, 1e+19, 1e+20, 1e+21], "seebeck_coefficient_microvolt_per_K": {"300 K": [-692, -494, -294, -89], "600 K": [-721, -522, -323, -113], "900 K": [-739, -541, -342, -136]}, "seebeck_coefficient_with_scattering_by_density_of_states_microvolt_per_K": {"300 K": [-689, -490, -291, -86], "600 K": [-724, -525, -326, -120], "900 K": [-755, -557, -358, -160]}, "seebeck_coefficient_by_axis_microvolt_per_K": {"best conducting": {"300 K": [-688, -490, -291, -84], "600 K": [-716, -518, -318, -107], "900 K": [-733, -535, -336, -128]}, "second": {"300 K": [-730, -531, -332, -126], "600 K": [-752, -554, -354, -144], "900 K": [-773, -574, -375, -172]}, "third": {"300 K": [-653, -454, -255, -50], "600 K": [-691, -493, -293, -85], "900 K": [-709, -511, -311, -101]}}, "conductivity_over_relaxation_time_1e18_per_ohm_m_s": {"300 K": [0.0062, 0.062, 0.61, 5.1], "600 K": [0.0044, 0.044, 0.43, 3.6], "900 K": [0.0033, 0.033, 0.33, 2.7]}, "conductivity_over_relaxation_time_by_axis_1e18_per_ohm_m_s": {"best conducting": {"300 K": [0.016, 0.16, 1.6, 13], "600 K": [0.011, 0.11, 1.1, 8.9], "900 K": [0.0083, 0.083, 0.81, 6.7]}, "second": {"300 K": [0.0019, 0.019, 0.19, 2.0], "600 K": [0.0018, 0.018, 0.18, 1.7], "900 K": [0.0016, 0.016, 0.16, 1.4]}, "third": {"300 K": [0.00034, 0.0034, 0.032, 0.19], "600 K": [0.00018, 0.0018, 0.018, 0.12], "900 K": [0.00012, 0.0012, 0.012, 0.087]}}, "fermi_level_above_the_conduction_band_bottom_eV": {"300 K": [-0.16, -0.1, -0.04, 0.04], "600 K": [-0.36, -0.24, -0.12, 0.02], "900 K": [-0.57, -0.4, -0.21, -0.01]}, "conductivity_mass_in_electron_masses": {"300 K": [4.5, 4.5, 4.6, 5.5], "600 K": [6.4, 6.4, 6.5, 7.9], "900 K": [8.5, 8.5, 8.6, 10]}, "seebeck_mass_in_electron_masses": {"300 K": [4.7, 4.6, 4.5, 3.1], "600 K": [2.9, 2.9, 2.8, 2.1], "900 K": [2.2, 2.2, 2.2, 1.8]}, "highest_power_factor_over_relaxation_time_1e10_W_per_m_K2_s": {"300 K": 7.0, "600 K": 6.5, "900 K": 6.0}, "doping_at_that_power_factor_per_cm3": {"300 K": 3e+20, "600 K": 4e+20, "900 K": 5e+20}, "seebeck_coefficient_at_that_power_factor_microvolt_per_K": {"300 K": -190, "600 K": -200, "900 K": -199}, "gap_of_these_bands_eV": 2.53}, "structure": {"cell": {"a": 6.309, "b": 6.876, "c": 11.391, "alpha": 98.26, "beta": 103.97, "gamma": 104.64}, "sites": [["Bi", "2i", 0.2221, 0.3259, 0.0457], ["C", "2i", 0.121, 0.1533, 0.4055], ["C", "2i", 0.4193, 0.7381, 0.5595], ["O", "2i", 0.3105, 0.3697, 0.2657], ["N", "2i", -0.0083, 0.6207, 0.3226], ["N", "2i", 0.0064, 0.5943, 0.2239], ["N", "2i", 0.0224, 0.5657, 0.1195], ["N", "2i", 0.1272, 0.9336, 0.9242], ["N", "2i", 0.2715, 0.8722, 0.8948], ["N", "2i", 0.4087, 0.812, 0.8633], ["N", "2i", 0.411, 0.1652, 0.6944], ["N", "2i", 0.4394, 0.2595, 0.7911], ["N", "2i", 0.4705, 0.3597, 0.8932], ["H", "2i", 0.0489, 0.8851, 0.6596], ["H", "2i", 0.1323, 0.0258, 0.451], ["H", "2i", 0.1601, 0.2954, 0.4737], ["H", "2i", 0.2857, 0.6721, 0.6002], ["H", "2i", 0.3889, 0.8715, 0.5258], ["H", "2i", 0.4295, 0.6266, 0.4846], ["S", "2i", 0.3197, 0.176, 0.3169]], "relaxed_in": "r²SCAN+rVV10", "starting_structure": "a measured one from the Crystallography Open Database"}, "ground_state": {"method": "r²SCAN+rVV10", "program": "dft", "energy_above_hull_meV_per_atom": 437, "magnetic_order": "none"}, "notes_on_the_results": {"notes": ["The bands have a gap of 2.53 eV, against a gap of 3.10 eV without spin–orbit coupling.", "Within 0.3 eV of their bottom, the conduction bands have minima at the zone-boundary point k = (0.5, 0, −0.5) (one valley) and at a point near k = (0.37, 0.25, −0.61) (2 valleys, 0.26 eV higher). Here k is in the reciprocal axes of the conventional cell. Valleys with a barrier of under 15 meV between them count as one. Where two bands cross, the interpolation can make the crossing look like a valley.", "The sums count the calculated bands' states within 1.2 eV of the band edges, with BoltzTraP2's limit on the Fermi function's argument (fd._FD_XMAX) set to 60. For the second set, our script finds the mean squared velocity at each energy in bins of 0.005 meV, on up to eight randomly shifted k-meshes.", "BoltzTraP2 interpolated the bands from 453 k-points that symmetry leaves distinct, and misses further points near the edges by about 1 meV. The crystal's lattice planes lie up to 10.8 Å apart, so each k-point near a band edge was put on a line of 12 across the zone, at right angles to those planes. As a check, the sums were repeated with lines of half as many, and with a Fourier series that is smoother from one line to the next, each time with other random shifts. That changes the given tables of Seebeck coefficients and conductivities by 2% or less, with a coefficient's size taken as at least 86 μV/K and at most 500.", "The values without an axis are for grains of all orientations side by side. In so low a symmetry the axes are the conductivity's principal ones, which are found anew at each doping and temperature. It can conduct under 5% as well along the third as it does at best, so the coefficient there is of little use."]}, "run_times": {"this_property": ["r²SCAN single point, 2 runs (40 atoms): 10 s (24 k-points) and 16 s (90 k-points) on 16 vCPUs (AMD EPYC).", "r²SCAN single point with band energies, 3 runs (40 atoms, 24 k-points): from 10 s (bands at 15 k-points) to 31 s (bands at 113 k-points) on 16 vCPUs (AMD EPYC), summing to 55 s.", "r²SCAN+SOC single point with band energies, 2 runs (40 atoms, 24 k-points): 75 s (bands at 46 k-points) and 2.2 min (bands at 153 k-points) on 16 vCPUs.", "r²SCAN+SOC single point with band energies, 2 runs (40 atoms, 24 k-points, bands at 150 k-points): 2.3 to 2.6 min each on 16 vCPUs (Intel Xeon).", "BoltzTraP2, band interpolation and Boltzmann transport, 3 runs (40 atoms, 13 bands): from 18 s to 18 s (both of those: 453 irreducible k-points) on 4 vCPUs (AMD EPYC), summing to 54 s.", "BoltzTraP2, band interpolation and search for valleys (40 atoms, 13 bands, 159 irreducible k-points): 2 s on 4 vCPUs (AMD EPYC).", "Together these used 2.7 vCPU-hours."]}}